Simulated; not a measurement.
{"formula": "BaCO3", "space_group": "Pnma", "property": "relaxed structure and ground state", "method": {"name": "SCAN", "program": "VASP 6.6.1", "in_general": "The crystal is relaxed with density functional theory in VASP, a plane-wave PAW code, using SCAN, a meta-GGA functional, with spin. DFT starts from a learned potential's guess (PET-MAD or PET-OMat) where that lies near the starting structure, and from the starting structure too where the guess goes far. A few collinear magnetic orders are tried wherever a moment survives, and the relaxation keeps the starting symmetry unless such an order lowers it. All this is at 0 K, for perfectly ordered crystals, without zero-point energy, spin–orbit coupling, a Hubbard U or long-range dispersion forces. VASP gives the energies, forces and stresses, and our own optimiser moves the atoms and the cell, with the stress corrected for the finite cutoff."}, "values": {"volume_Å3_per_atom": 15.13, "density_g_per_cm3": 4.33, "formation_energy_eV_per_atom": -2.484, "band_gap_eV": 4.96, "least_direct_gap_eV": 4.96, "magnetic_order": "none"}, "structure": {"cell": {"a": 6.35, "b": 5.32, "c": 8.956}, "sites": [["Ba", "4c", 0.2456, 0.25, 0.0838], ["C", "4c", 0.0839, 0.25, 0.7446], ["O", "4c", 0.0894, 0.25, 0.601], ["O", "8d", 0.0848, 0.0406, 0.8165]], "relaxed_in": "SCAN", "starting_structure": "a measured one from the Crystallography Open Database", "before_relaxation": {"space_group": "Pnma", "cell": {"a": 6.434, "b": 5.315, "c": 8.904}, "sites": [["Ba", "4c", 0.2456, 0.25, 0.0836], ["C", "4c", 0.0783, 0.25, 0.7444], ["O", "4c", 0.0894, 0.25, 0.5989], ["O", "8d", 0.082, 0.0399, 0.8168]]}}, "measured": ["Measured at an unlisted temperature: a = 6.434 Å, b = 5.315 Å and c = 8.904 Å (Antao and Hassan, The Canadian Mineralogist, 2009; COD 9013804). The relaxed volume is 0.6% smaller. In the measured cell, the relaxed fractional coordinates put every atom within 0.04 Å of its measured place."], "notes_on_the_results": {"notes": ["Relaxed BaCO₃: space group Pnma, 20 atoms in the primitive cell, 15.13 Å³ per atom, 4.33 g/cm³", "Neighbours: Ba has 9 O at 2.74 to 2.86 Å. C has 3 O at 1.29 Å. O1 has 1 C at 1.29 Å and 3 Ba (1 at 2.74 and 2 at 2.86 Å). O2 has 1 C at 1.29 Å and 3 Ba (1 at 2.75, 1 at 2.81 and 1 at 2.83 Å). The shortest Ba–C distance is 3.21 Å.", "Formation energy: −2.484 eV per atom, from bcc Ba (space group Im-3m), graphite (space group P6_3/mmc) and O₂ molecules.", "Magnetism: no moments survive from a start with parallel spins.", "Band gap (SCAN): 4.96 eV, direct, at Γ."]}, "run_times": {"this_calculation": ["VASP, SCAN single point, 2 runs (20 atoms): 5.5 min (18 k-points, spin-polarised, light settings) and 6.6 min (72 k-points) on 4 vCPUs (AMD EPYC).", "The learned potential PET-OMat, finite-difference Hessian to precondition DFT's relaxation (20 atoms): 12 s on 4 vCPUs (AMD EPYC).", "VASP, SCAN relaxation (20 atoms, 18 k-points, 5 steps): 6.1 min on 16 vCPUs (AMD EPYC).", "VASP, SCAN single point with band energies (20 atoms, 36 k-points, bands at 76 k-points): 9.5 min on 16 vCPUs (AMD EPYC).", "Together these used 5.0 vCPU-hours."]}}